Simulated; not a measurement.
{"formula": "V2WIr3", "space_group": "P4/mmm", "property": "orbital make-up of the electronic states", "method": {"name": "r²SCAN, with Löwdin's projections of the states", "program": "our DFT code", "known_error": "In our tests on 61 crystals, our DFT code and VASP agreed within 0.05 eV on a centre and 1 point on a share nine times in ten, but another choice of orbitals often changes a share by 10 to 60% of itself, and typically moves a centre by 0.1 eV, or by 0.3 for an early metal's d and 0.7 for a metal's p."}, "notes": ["Our DFT code projects the states on free atoms' orbitals, made orthogonal by Löwdin's method, and our own script averages over energy, so counts and shares are approximate.", "A shell's centre is the mean energy of the middle 80% of its filled states, over all its element's atoms, and its marks are the means around their 10% and 90% points. Its count includes its share of the bonds, so a formally empty shell has one too.", "Energies are from the Fermi level, and states are counted down to −12 eV, or −17 for V 3d and W 5d. A shell may have gaps between its marks, so its centre is a mean and needn't be a level. Weight in a distant band can pull a mark far out, and the centre too.", "Densities of states are of both spins, and are converged to about 5%, except beside narrow peaks and in dips. Those at the Fermi level are averaged over about 0.1 eV, so beside a steep edge they take in its tail.", "The rest of the states lies in shells that aren't named, such as most elements' outer s, or in no orbital, as between the atoms. Most metals' empty p shells aren't projected on, so their neighbours' counts and shares take in part of that weight.", "These states are calculated without spin–orbit coupling, which would split Ir 5d and W 5d."], "structure": {"cell": {"a": 2.748, "c": 11.179}, "sites": [["V", "2g", 0, 0, 0.3376], ["W", "1a", 0, 0, 0], ["Ir", "1d", 0.5, 0.5, 0.5], ["Ir", "2h", 0.5, 0.5, 0.1741]], "relaxed_in": "r²SCAN", "starting_structure": "a calculated one from the Alexandria database"}, "values": {"filled_shells": {"V 3d": {"electrons_per_atom": 3.8, "centre_eV": -2.08, "lower_mark_eV": -5.1, "upper_mark_eV": -0.2}, "W 5d": {"electrons_per_atom": 4.9, "centre_eV": -3.37, "lower_mark_eV": -6.3, "upper_mark_eV": -0.7}, "Ir 5d": {"electrons_per_atom": 7.9, "centre_eV": -3.59, "lower_mark_eV": -5.8, "upper_mark_eV": -1.2}}, "states_at_the_fermi_level_per_eV_per_atom": 0.85, "mean_states_per_eV_per_atom_in_ranges_from_the_fermi_level": {"−1.5 to 0 eV": 0.95, "−0.3 to 0 eV": 0.99, "0 to 0.3 eV": 0.73, "0 to 1.5 eV": 0.87}, "shares_at_the_fermi_level_percent": {"V 3d": 56, "Ir 5d": 24, "W 5d": 12, "the rest": 9}, "states_at_the_fermi_level_per_eV_per_atom_of_its_element": {"V 3d": 1.43, "W 5d": 0.59, "Ir 5d": 0.41}}, "ground_state": {"method": "r²SCAN", "program": "our DFT code", "energy_above_hull_meV_per_atom": 41, "magnetic_order": "none"}, "notes_on_the_results": {"notes": ["Within 1.5 eV of the Fermi level the density of states, per eV and atom and averaged over about 0.1 eV, is highest (1.48) at +1.25 eV. Within 1.5 eV of the Fermi level it is lowest (0.48) at +0.65 eV."]}, "run_times": {"this_property": ["Our DFT code, r²SCAN single point with density of states (6 atoms, 676 k-points, 3,456-point k-mesh for the density of states): 33 s on 4 vCPUs (AMD EPYC)."]}}